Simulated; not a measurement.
{"formula": "HoRh2Si2", "space_group": "I4/mmm", "property": "surface energy and work function", "of": {"face": "(0 0 1)", "termination": "half a plane of Ho, with Si at 1.21 Å beneath it as cut"}, "method": {"name": "r²SCAN on a slab", "program": "our DFT code", "known_error": "In our r²SCAN tests, work functions were 0.2 eV too low on average and up to 0.7 (37 faces of 16 crystals), and five elements' mean surface energies within 21% of measurement; compounds' are untested."}, "notes": ["The surface stress is rough: in our test on one face of a metal, it went from 0.8 to 1.9 N/m with the mesh and the thickness.", "The cut leaves half of one plane on each side, and a face that ends in a whole plane can have very different values.", "The cut breaks 24.7 Ho–Rh (3.19 Å), 24.7 Ho–Si (3.09 Å) and 6.2 Si–Si (2.42 Å) bonds per nm², for the two new faces together.", "The slab is bare and stoichiometric. A learned potential (PET-OMat) chose its cut and starting positions, from which r²SCAN relaxed it. A reconstruction may have been missed, and no other thickness was tried.", "The remaining notes are on the crystal's structure and ground state.", "Ho is calculated as trivalent, with its 4f electrons held in the core, so their moment and levels are left out. Its PAW file is pslibrary's, regenerated with an added f projector that was set by agreement with VASP."], "values": {"surface_energy_J_per_m2": 1.78, "work_function_eV": 2.9, "tensile_surface_stress_averaged_over_directions_N_per_m": 0.5, "outer_atoms_move_out_from_slab_middle_A": {"Ho": -0.4}}, "structure": {"cell": {"a": 4.028, "c": 9.914}, "sites": [["Ho", "2a", 0, 0, 0], ["Rh", "4d", 0, 0.5, 0.25], ["Si", "4e", 0, 0, 0.3782]], "relaxed_in": "r²SCAN", "starting_structure": "a measured one from the Crystallography Open Database", "slab": {"atoms": 30, "thickness_A": 14.9, "surface_cell": {"a": 4.03, "b": 8.06, "gamma": 90.0}}}, "ground_state": {"method": "r²SCAN", "program": "our DFT code", "energy_above_hull_meV_per_atom": 0, "magnetic_order_without_4f_moments": "none"}, "notes_on_the_results": {"notes": ["Another cut of this face gives 1.71 J/m², as the mean of its two sides."]}, "run_times": {"this_property": ["The learned potential PET-OMat, first guess at the structure, which DFT may not use (5 atoms): 10 s on 4 vCPUs (Intel Xeon).", "The learned potential PET-OMat, screening and relaxations of candidate slabs, 3 runs (at most 112 atoms): from 25 s (1 face) to 91 s (13 faces) on 16 vCPUs (AMD EPYC), summing to 2.5 min.", "Our DFT code, r²SCAN relaxation in a fixed cell, 2 runs (cell with vacuum, 5 steps): 46 s (15 atoms, 81 k-points) and 1.8 min (30 atoms, 45 k-points) on 4 vCPUs.", "Our DFT code, r²SCAN relaxation in a fixed cell, 3 runs (cell with vacuum): from 36 s (30 atoms, 45 k-points, 5 steps) to 85 s (40 atoms, 36 k-points, 6 steps) on 16 vCPUs (Intel Xeon), summing to 2.9 min.", "Our DFT code, r²SCAN single point, 5 runs: from 16 s (5 atoms, 14×14×14 k-mesh) to 2.4 min (30 atoms, 98 k-points, cell with vacuum) on 4 vCPUs, summing to 5.1 min.", "Our DFT code, r²SCAN single point, 5 runs: from 28 s (10 atoms, 1,372 k-points) to 2.4 min (40 atoms, 84 k-points, cell with vacuum) on 16 vCPUs (Intel Xeon), summing to 5.2 min.", "Together these used 3.4 vCPU-hours.", "These runs were for 5 cuts of its faces together."]}}